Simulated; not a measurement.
{"formula": "CaCoIn6", "space_group": "P4/mmm", "property": "orbital make-up of the electronic states", "method": {"name": "r²SCAN, with Löwdin's projections of the states", "program": "our DFT code", "known_error": "In our tests on 61 crystals, our DFT code and VASP agreed within 0.05 eV on a centre and 1 point on a share nine times in ten, but another choice of orbitals often changes a share by 10 to 60% of itself, and typically moves a centre by 0.1 eV, or by 0.3 for an early metal's d and 0.7 for a metal's p."}, "notes": ["Our DFT code projects the states on free atoms' orbitals, made orthogonal by Löwdin's method, and our own script averages over energy, so counts and shares are approximate.", "A shell's centre is the mean energy of the middle 80% of its filled states, over all its element's atoms, and its marks are the means around their 10% and 90% points. Its count includes its share of the bonds, so a formally empty shell has one too.", "Energies are from the Fermi level, and states are counted down to −12 eV, or −17 for In 5s and In 5p. A shell may have gaps between its marks, so its centre is a mean and needn't be a level. Weight in a distant band can pull a mark far out, and the centre too.", "Densities of states are of both spins, and are converged to about 5%, except beside narrow peaks and in dips. Those at the Fermi level are averaged over about 0.1 eV, so beside a steep edge they take in its tail.", "The rest of the states lies in shells that aren't named, such as most elements' outer s, or in no orbital, as between the atoms. Most metals' empty p shells aren't projected on, so their neighbours' counts and shares take in part of that weight.", "The empty d shell of Ca is projected on for the shares, and not for the counts.", "The d shell of Ca is wide enough to take in part of the neighbours' states, so its weight at the Fermi level can be too high.", "These states are calculated without spin–orbit coupling, which would split In 5p.", "The remaining notes are on the crystal's structure and ground state.", "r²SCAN puts the magnetic metals Cr, Fe and Co too low in energy beside many of their compounds, so one that has been made can seem unstable, most of all where that element is among its competing phases."], "caution": "The crystal's structure or ground state is in some doubt; see the notes after the results.", "values": {"filled_shells": {"Co 3d": {"electrons_per_atom": 8.0, "centre_eV": -1.28, "lower_mark_eV": -2.5, "upper_mark_eV": -0.5}, "In 5s": {"electrons_per_atom": 1.1, "centre_eV": -5.67, "lower_mark_eV": -8.8, "upper_mark_eV": -1.9}, "In 5p": {"electrons_per_atom": 2.2, "centre_eV": -3.12, "lower_mark_eV": -7.4, "upper_mark_eV": -0.6}}, "states_at_the_fermi_level_per_eV_per_atom": 0.46, "mean_states_per_eV_per_atom_in_ranges_from_the_fermi_level": {"−1.5 to 0 eV": 0.78, "−0.3 to 0 eV": 0.46, "0 to 0.3 eV": 0.41, "0 to 1.5 eV": 0.4}, "shares_at_the_fermi_level_percent": {"In 5p": 53, "Co 3d": 27, "Ca 3d": 8, "In 5s": 8, "the rest": 4}, "states_at_the_fermi_level_per_eV_per_atom_of_its_element": {"Ca 3d": 0.3, "Co 3d": 1.01, "In 5s": 0.047, "In 5p": 0.32}}, "structure": {"cell": {"a": 4.44, "c": 9.842}, "sites": [["Ca", "1a", 0, 0, 0], ["Co", "1b", 0, 0, 0.5], ["In", "2h", 0.5, 0.5, 0.1416], ["In", "4i", 0, 0.5, 0.3462]], "relaxed_in": "r²SCAN", "starting_structure": "a guess, made by putting other elements into a known structure and scaling its cell"}, "ground_state": {"method": "r²SCAN", "program": "our DFT code", "energy_above_hull_meV_per_atom": 76, "magnetic_order": "antiferromagnetic"}, "notes_on_the_results": {"notes": ["Within 1.5 eV of the Fermi level the density of states, per eV and atom and averaged over about 0.1 eV, is highest (1.03) at −0.70 eV. It stays above half of that from −2.53 to −0.28 eV, which reaches beyond those 1.5 eV. Within 1.5 eV of the Fermi level it is lowest (0.25) at +0.60 eV.", "The remaining notes are on the crystal's structure and ground state.", "Only some starts reach its moments, and DFT often gives such a metal moments that the real one lacks, so this one's may not be real."]}, "run_times": {"this_property": ["Our DFT code, r²SCAN single point with density of states, 2 runs (16 atoms, 6×6×6 k-mesh, 11×11×11 k-mesh for the density of states, spin-polarised): 62 to 86 s each on 16 vCPUs.", "Of these, the runs added for the analysis of the shells (methods run: r²SCAN) used 17 vCPU-minutes.", "Of these, the runs added for the analysis of the Fermi level (methods run: r²SCAN) used 23 vCPU-minutes.", "A calculation may also rest on runs that weren't added for it."]}}